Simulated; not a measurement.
{"formula": "Y3Ni", "space_group": "Pnma", "property": "relaxed structure and formation energy", "method": {"name": "r²SCAN", "program": "dft", "known_error": "On alloys and other crystals with few anions or none in our tests, it missed measured formation enthalpies by 0.05 eV per atom and volumes by 1.5% on average. Its competing phases and elements may have used one too. Put on one zero, their energies agreed within 0.13 meV per atom in nine of ten, but about one magnetic run in fifty ended in another state."}, "notes": ["A learned potential took the relaxation's first steps, and DFT finished it. No distortion of lower symmetry was looked for, except any that an order of spins or orbitals brings, so the crystal may be unstable against one.", "The hull is built from a list of measured and predicted phases of these elements, in the same method. Most of those were relaxed by a learned potential and then loosely by DFT, which in a few left the potential's cell as it was.", "In our tests the cohesive energies of 22 transition metals missed by 0.4 eV per atom on average, and a compound carries its elements' errors in proportion.", "The states at the Fermi level are averaged over about 0.1 eV.", "A label such as Y1 counts that element's sites, in the structure's order.", "Our list of phases has no other structure of this formula, so none was compared."], "caution": "Some of these results are doubtful; see the notes after them.", "structure": {"cell": {"a": 6.873, "b": 9.8, "c": 6.333}, "sites": [["Y", "4c", 0.0378, 0.25, 0.1462], ["Y", "8d", 0.1702, 0.0686, 0.6804], ["Ni", "4c", 0.3839, 0.25, 0.9436]], "relaxed_in": "r²SCAN", "before_relaxation": {"source": "a calculated one from the Materials Project", "space_group": "Pnma", "cell": {"a": 6.873, "b": 9.813, "c": 6.328}, "sites": [["Y", "4c", 0.0385, 0.25, 0.1467], ["Y", "8d", 0.1704, 0.0685, 0.6802], ["Ni", "4c", 0.3841, 0.25, 0.9436]]}}, "values": {"formation_energy_eV_per_atom": -0.206, "energy_above_hull_meV_per_atom": 0, "cohesive_energy_eV_per_atom": 4.46, "band_gap_eV": 0.0, "states_at_fermi_level_per_eV_per_atom": 0.94, "unenhanced_sommerfeld_coefficient_mJ_per_K2_per_mol_of_atoms": 2.21, "density_g_per_cm3": 5.07, "volume_Å3_per_atom": 26.66, "magnetic_order": "ferromagnetic", "kind_of_order_is_decided_in_this_method": true, "net_moment_μB_per_formula_unit": 0.72, "dimensions_of_bonding": 3, "is_polar": false, "nearest_neighbours_Å": {"Y–Ni": 2.7}, "neighbours": {"Y1": "2 Ni at 2.70 and 2.81 Å (140° apart) and 10 Y at 3.56 to 3.72 Å", "Y2": "3 Ni (1 at 2.77, 1 at 2.85 and 1 at 3.48 Å, the nearest two 98° apart) and 10 Y at 3.54 to 3.72 Å", "Ni": "8 Y (6 at 2.70 to 2.85 and 2 at 3.48 Å)"}, "lowest_mixture_of_other_formulas": [{"formula": "Y5Ni2", "space_group": "C2/c", "share_of_atoms": 0.875, "formation_energy_eV_per_atom": -0.223, "structure_is_from": "Alexandria"}, {"formula": "Y", "share_of_atoms": 0.125}], "energy_above_that_mixture_meV_per_atom": -11}, "measured": ["Measured: band gap 0 eV (metallic, no gap)."], "notes_on_the_results": {"notes": ["The formation energy is relative to hcp Y (ferromagnetic in r²SCAN, unlike the real metal; the moments lower it by about 40 meV per atom) and ferromagnetic fcc Ni.", "The relaxed crystal is itself among the listed phases, one from the Materials Project, and the Materials Project or the COD lists a sample in its space group.", "DFT often gives a metal weak moments that the real one lacks, so this one's may not be real."]}, "run_times": {"relaxation_and_ground_state": ["r²SCAN single point (16 atoms, 24 k-points, spin-polarised): 3 s on one H100 GPU.", "r²SCAN single point, 3 runs (16 atoms): from 24 s (96 k-points, light settings) to 9.1 min (216 k-points, spin-polarised) on 4 vCPUs, summing to 9.9 min.", "r²SCAN single point, 8 runs (16 atoms, 96 k-points, spin-polarised, light settings): 17 to 83 s each on 16 vCPUs (AMD EPYC), summing to 4.8 min.", "r²SCAN relaxation (16 atoms, 96 k-points, spin-polarised, 6 steps): 55 s on 16 vCPUs (AMD EPYC).", "r²SCAN relaxation (16 atoms, 96 k-points, 5 steps): 2.5 min on 4 vCPUs (AMD EPYC 7R43).", "r²SCAN single point with band energies (16 atoms, 216 k-points, bands at 116 k-points, spin-polarised): 4.8 min on 4 vCPUs (Intel Xeon 6975P-C).", "Together these used 2.7 vCPU-hours and 3 s of an H100."]}}